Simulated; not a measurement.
{"formula": "Ba2SrBi2", "space_group": "P-3m1", "property": "lattice thermal conductivity", "of": {"temperature_K": 300}, "method": {"name": "the phonons' Boltzmann equation with three-phonon, four-phonon and isotope scattering, and wave-like tunnelling between branches, on forces from r²SCAN+rVV10", "program": "The DFT code, phono3py 4.13 and FourPhonon 1.3, with our own scripts for the force constants", "known_error": "In our test of r²SCAN near 300 K on 44 crystals that are bonded in three dimensions, it lay typically 13% above single crystals' measured values and 50% above polycrystals', and one in ten was off by a factor of 2."}, "notes": ["The crystal is taken as perfectly ordered, and any mixing of its elements on one kind of site, as in a solid solution, would usually lower the conductivity, and greatly if their masses differ widely.", "The conductivity is a mean over directions, for the perfect lattice as it is at 0 K, whether or not that survives to this temperature.", "The force constants were fitted to the forces in 114 randomly displaced supercells, with Born charges found by perturbation theory with r²SCAN.", "The strongest bonds set the cubic forces' share, which says little of a loosely held atom.", "The carriers' medians are weighted by the heat that each mode carries, and that of the free path needn't be the product of the other two. These medians follow whichever modes still carry the heat, so more scattering can raise them.", "Branches are counted from the lowest at each wavevector.", "The phonons' mesh has 2,475 wavevectors, and a listed mode's share of the heat is that of all its equivalent wavevectors together. The modes nearest Γ also stand for the longer waves that the mesh misses, so their shares, and those of the lowest frequencies, depend on the mesh.", "Tunnelling between branches is in the conductivity, and is left out of the shares of the heat and of the medians.", "Wavevectors q are in the reciprocal axes of the conventional cell.", "The vibrations are calculated without spin–orbit coupling, which can shift them with such heavy atoms.", "The remaining notes are on the crystal's structure and ground state.", "The ground state's two gaps alone don't show whether spin–orbit coupling has inverted the bands.", "Without spin–orbit coupling, the gap in r²SCAN+rVV10 of a compound of Pb, Bi or Po can be far wider than the real one, as it is in PbTe and Bi₂Te₃.", "With spin–orbit coupling a gap in r²SCAN+rVV10 is usually too narrow, unless the bands are inverted, so it needn't be nearer the real one than the gap without."], "caution": "Some of these results are doubtful; see the notes after them.", "structure": {"cell": {"a": 5.858, "c": 7.435}, "sites": [["Ba", "2d", "1/3", "2/3", 0.3042], ["Sr", "1a", 0, 0, 0], ["Bi", "2d", "1/3", "2/3", 0.796]], "relaxed_in": "r²SCAN+rVV10", "starting_structure": "a guess, made by putting other elements into another crystal's structure, and relaxing or resizing it with learned potentials"}, "values": {"conductivity_W_per_m_K": 0.91, "conductivity_by_axis_W_per_m_K": {"a": 0.84, "b": 0.84, "c": 1.1}, "isotopically_pure_conductivity_W_per_m_K": 0.92, "conductivity_in_100_nm_grains_W_per_m_K": 0.67, "conductivity_by_axis_within_one_100_nm_grain_W_per_m_K": {"a": 0.63, "b": 0.63, "c": 0.75}, "frequency_below_which_heat_is_carried_in_100_nm_grains_cm-1": {"50%": 31, "90%": 80}, "percent_of_heat_by_the_lowest_three_branches_in_100_nm_grains": 67, "lattice_thermal_diffusivity_mm2_per_s": 0.98, "isochoric_heat_capacity_MJ_per_m3_K": 0.93, "heat_carriers": {"median_free_path_nm": 19, "median_speed_km_per_s": 1.5, "median_lifetime_ps": 12, "percent_of_heat_capacity_that_carries_half_the_heat": 1.1}, "frequency_below_which_heat_is_carried_cm-1": {"50%": 24, "90%": 68}, "percent_of_heat_by_frequency_cm-1": {"0 to 10": 16, "10 to 20": 26, "20 to 30": 19, "30 to 40": 13, "40 to 50": 6, "50 to 60": 7, "60 to 70": 5, "70 to 80": 2, "80 to 90": 2, "90 to 100": 1, "over 100": 4}, "percent_of_heat_by_branch": {"1": 18, "2": 35, "3": 23, "4": 3, "5": 5, "6": 4, "7 to 15": 11}, "modes_that_carry_the_most_heat": [{"branch": 2, "at": "q = (1/15, 0, 0)", "equivalent_wavevectors": 6, "frequency_cm-1": 7, "speed_km_per_s": 1.6, "lifetime_ps": 160, "percent_of_heat": 4.2}, {"branch": 3, "at": "q = (1/15, 0, 0)", "equivalent_wavevectors": 6, "frequency_cm-1": 12, "speed_km_per_s": 2.8, "lifetime_ps": 44, "percent_of_heat": 3.3}, {"branch": 3, "at": "q = (0, 1/15, 1/11)", "equivalent_wavevectors": 6, "frequency_cm-1": 17, "speed_km_per_s": 2.8, "lifetime_ps": 46, "percent_of_heat": 3.2}, {"branch": 2, "at": "q = (1/15, 1/15, 0)", "equivalent_wavevectors": 6, "frequency_cm-1": 13, "speed_km_per_s": 1.7, "lifetime_ps": 130, "percent_of_heat": 2.8}, {"branch": 2, "at": "q = (1/15, 0, 1/11)", "equivalent_wavevectors": 6, "frequency_cm-1": 10, "speed_km_per_s": 1.7, "lifetime_ps": 120, "percent_of_heat": 2.8}, {"branch": 1, "at": "q = (0, 0, 1/11)", "equivalent_wavevectors": 2, "frequency_cm-1": 6, "speed_km_per_s": 1.6, "lifetime_ps": 310, "percent_of_heat": 2.5}, {"branch": 2, "at": "q = (0, 0, 1/11)", "equivalent_wavevectors": 2, "frequency_cm-1": 6, "speed_km_per_s": 1.6, "lifetime_ps": 310, "percent_of_heat": 2.5}, {"branch": 2, "at": "q = (1/15, 0, 2/11)", "equivalent_wavevectors": 6, "frequency_cm-1": 15, "speed_km_per_s": 1.6, "lifetime_ps": 96, "percent_of_heat": 1.6}], "heat_capacity_weighted_anharmonic_linewidth_percent_of_frequency": 3.2, "cubic_forces_at_classical_thermal_displacements_percent_of_harmonic": 20, "four_phonon_percent_of_heat_carrying_phonons_scattering": 9, "tunnelling_percent_of_conductivity": 8}, "ground_state": {"method": "r²SCAN+rVV10", "program": "dft", "energy_above_hull_meV_per_atom": 49, "magnetic_order": "none"}, "notes_on_the_results": {"notes": ["The conductivity would be 10% higher without four-phonon scattering, and 1% lower in the relaxation-time approximation.", "Our own correction for the longest sound waves, which phono3py's mesh samples poorly, gives 10% of the conductivity.", "The grains' walls are taken to scatter every phonon. The conductivity in grains includes 0.07 W/(m K) of tunnelling, which was calculated again with the walls' scattering added to the modes' widths. The values by axis within one grain include tunnelling.", "Tunnelling isn't calculated again for the mean values without four-phonon scattering and with one isotope of each element, but is held at 0.07 W/(m K).", "By the fitted force constants, the lowest optical mode at Γ is 50 cm⁻¹, moving the atoms mostly perpendicular to c, with 65% of its kinetic energy on Bi and 35% on Ba; and the lowest mode of the waves that double the cell, at A, is 26 cm⁻¹, moving the atoms mostly perpendicular to c, with 58% of its kinetic energy on Bi, 29% on Ba and 13% on Sr. Under 40 cm⁻¹ the fit can be off by tens of cm⁻¹, and can hide a weak instability. A mode can be low because its atoms are heavy, so these shares needn't show which atom is held most loosely.", "A separate calculation of its harmonic spectrum, by frozen waves, found no imaginary mode at its own wavevectors.", "The remaining notes are on the crystal's structure and ground state.", "Another structure of this formula, one from Alexandria in space group Cmc2_1, lies 14 meV per atom below the crystal."]}, "run_times": {"this_property": ["Drawing of randomly displaced supercells: 1 s on 4 vCPUs (AMD EPYC).", "r²SCAN+rVV10 single point, 118 runs: from 13 s (20 atoms, 3×3×3 k-mesh) to 99 s (30 atoms, 36 k-points) on 16 vCPUs, summing to 57 min.", "r²SCAN DFPT permittivity and Born charges with their ground state (5 atoms, 240 k-points, further k-points of its own for the field's response): 32 s on 16 vCPUs (Intel Xeon).", "phono3py and FourPhonon, phonon Boltzmann transport with three-phonon scattering and randomly sampled four-phonon processes, after a fit of force constants to given forces (5 atoms, 2,475 three-phonon q-points): 2.4 min on 16 vCPUs (Intel Xeon).", "Together these used 16 vCPU-hours."]}}